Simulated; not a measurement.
{"formula": "Hf4SiC2Sb", "space_group": "P-6m2", "property": "orbital make-up of the electronic states", "method": {"name": "r²SCAN, with Löwdin's projections of the states", "program": "our DFT code", "known_error": "In our tests on 61 crystals, our DFT code and VASP agreed within 0.05 eV on a centre and 1 point on a share nine times in ten, but another choice of orbitals often changes a share by 10 to 60% of itself, and typically moves a centre by 0.1 eV, or by 0.3 for an early metal's d and 0.7 for a metal's p."}, "notes": ["Our DFT code projects the states on free atoms' orbitals, made orthogonal by Löwdin's method, and our own script averages over energy, so counts and shares are approximate.", "A shell's centre is the mean energy of the middle 80% of its filled states, over all its element's atoms, and its marks are the means around their 10% and 90% points. Its count includes its share of the bonds, so a formally empty shell has one too.", "Energies are from the Fermi level, and states are counted down to −17 eV. A shell may have gaps between its marks, so its centre is a mean and needn't be a level. Weight in a distant band can pull a mark far out, and the centre too.", "Densities of states are of both spins, and are converged to about 5%, except beside narrow peaks and in dips. Those at the Fermi level are averaged over about 0.1 eV, so beside a steep edge they take in its tail.", "The rest of the states lies in shells that aren't named, such as most elements' outer s, or in no orbital, as between the atoms. Most metals' empty p shells aren't projected on, so their neighbours' counts and shares take in part of that weight.", "These states are calculated without spin–orbit coupling, which would split Hf 5d and Sb 5p."], "values": {"filled_shells": {"Hf 5d": {"electrons_per_atom": 3.0, "centre_eV": null, "lower_mark_eV": null, "upper_mark_eV": -0.6}, "Si 3p": {"electrons_per_atom": 2.8, "centre_eV": -2.91, "lower_mark_eV": -6.1, "upper_mark_eV": -1.2}, "C 2p": {"electrons_per_atom": 3.3, "centre_eV": -3.77, "lower_mark_eV": -5.5, "upper_mark_eV": -2.7}, "Sb 5s": {"electrons_per_atom": 1.5, "centre_eV": -10.28, "lower_mark_eV": -12.4, "upper_mark_eV": -5.8}, "Sb 5p": {"electrons_per_atom": 3.5, "centre_eV": -3.95, "lower_mark_eV": null, "upper_mark_eV": -1.1}}, "states_at_the_fermi_level_per_eV_per_atom": 0.43, "mean_states_per_eV_per_atom_in_ranges_from_the_fermi_level": {"−1.5 to 0 eV": 0.3, "−0.3 to 0 eV": 0.36, "0 to 0.3 eV": 0.45, "0 to 1.5 eV": 0.42}, "shares_at_the_fermi_level_percent": {"Hf 5d": 62, "Sb 5p": 18, "Si 3p": 9, "C 2p": 5, "Sb 5s": 1, "the rest": 6}, "states_at_the_fermi_level_per_eV_per_atom_of_its_element": {"Hf 5d": 0.53, "Si 3p": 0.31, "C 2p": 0.086, "Sb 5s": 0.03, "Sb 5p": 0.61}}, "structure": {"cell": {"a": 3.337, "c": 13.559}, "sites": [["Hf", "2g", 0, 0, 0.3326], ["Hf", "2h", "1/3", "2/3", 0.1497], ["Si", "1a", 0, 0, 0], ["C", "2i", "2/3", "1/3", 0.2423], ["Sb", "1d", "1/3", "2/3", 0.5]], "relaxed_in": "r²SCAN", "starting_structure": "a calculated one from the Open Quantum Materials Database"}, "ground_state": {"method": "r²SCAN", "program": "our DFT code", "energy_above_hull_meV_per_atom": 92, "magnetic_order": "none"}, "notes_on_the_results": {"notes": ["Part of Hf 5d lies far down, among the s bands, which pull its lower mark down to −9.0 eV, and can pull its centre too, which comes out at −3.37 eV, so neither is given as a value.", "Part of Sb 5p lies far down, among the s bands, which pull its lower mark down to −7.3 eV, so that isn't given as a value.", "Within 1.5 eV of the Fermi level the density of states, per eV and atom and averaged over about 0.1 eV, is highest (0.53) at +1.35 eV. Within 1.5 eV of the Fermi level it is lowest (0.21) at −1.10 eV."]}, "run_times": {"this_property": ["Our DFT code, r²SCAN single point with density of states (8 atoms, 432 k-points, 2,645-point k-mesh for the density of states): 2.6 min on 4 vCPUs (Intel Xeon)."]}}